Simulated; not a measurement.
{"step": "Sc(CH3C(O)CHC(CH2)O)* → Sc* + CH3C(O)CHC(CH2)O*", "face": "ScSi(010)", "about": "Part of a network of reactions for the thermal atomic layer deposition of ScSi on itself. The slab was cut from the crystal at rev-vdW-DF2's lattice (a = 3.975, b = 9.870, c = 3.658 Å), and is 7.6 Å thick, with its lowest 50% of atoms held and Sc and Si outermost. In rev-vdW-DF2 it had the lowest surface energy of 26 endings of 9 low-index faces that aren't polar, each in its smallest cell, at chemical potentials midway between those of the film's equilibria with its two neighbouring solids. In rev-vdW-DF2's tests of this slab with Cl, CO and an adatom, a finer k-mesh than the energies' moved an energy of adsorption by up to 0.01 eV (0.6%), a wider cell (where the site was the same) by 0.007 eV (0.3%), and more held layers by 0.02 eV (1.1%), where the percentages are of those energies' mean size. Its low work function can bring the program's warning of density in the vacuum, but 7.5 Å more vacuum moved the energies of HN(CH₃)₂, CH₃ and Br by at most 0.001 eV (0.1% of their binding).", "method": "Plane-wave PAW DFT in our DFT code. rev-vdW-DF2 made the structures and vibrations, from starts that learned potentials proposed, and r²SCAN+rVV10, optB88-vdW and RPBE are single points on those structures. optB88-vdW is close kin to rev-vdW-DF2, so their agreement shows little, and RPBE has no dispersion, so it binds large fragments too weakly. A star marks what is adsorbed. Each fragment is alone in its cell on a clean face, where a film that grows is crowded and rough. Energies are electronic, with no zero-point energy unless they say so. The slab is Sc32Si32, with its lowest 32 atoms held, in a cell of 1.16 nm² by 27.5 Å, with a dipole correction. Its k-mesh is 2×2 shifted for structures and 3×3 for energies, which are extrapolated from a Gaussian smearing of 0.2 eV. Each energy had a search for lower electronic states. rev-vdW-DF2's also tested for a magnet, and the other methods have spin only where it found one. Wavenumbers are with the slab held still, so by the reduced mass the stretch of a bond to one of its atoms is too low, by up to about half where that atom is much the lighter. Reactants and products are each at their lowest found, and apart, from runs that aren't among those timed here. Atoms count as bonded within 1.22 times the sum of their covalent radii plus 0.1 Å, and hollows of different stacking aren't told apart.", "search": "The learned potential PET-MAD began 64 scans, and refined the lowest, which it also tried at 24 other places. Another learned potential climbed from 32 copies of the lowest tops. DFT tried 1 of the lowest paths, and a lower one may exist. Moves between sites and conformers are taken to be faster than the step. One calculator jumped between all these structures, which is the likely cause of any warning on its trajectory's energy.", "known_errors": ["Against 15 barriers of small molecules on Ru, Rh, Ir and NiAl, derived from measurements (three are those of functionals that match molecular beams, one of them RPBE), the mean absolute error was 0.41 eV (46% of the mean size) in rev-vdW-DF2, 0.50 (55%) in r²SCAN+rVV10, 0.35 (39%) in optB88-vdW and 0.16 (18%) in RPBE. On average rev-vdW-DF2 put the 7 from the gas 0.56 eV (77%) too low, the 5 splittings on the surface 0.29 eV (31%) too low and the 3 recombinations 0.28 eV (22%) too high. In rev-vdW-DF2, 29 differences between them of over 0.2 eV (0.87 on average) were 58% off, and 86% had the right sign. So rev-vdW-DF2 missed our pass mark (0.2 eV and 25%, with differences under 50% off and 85% right in sign). RPBE met it. Trends between faces are barely tested. No measured case had a halogen, a precursor or a large ligand, or was on Mo or a silicide.", "In all 26 whole reactions that were checked against tabulated enthalpies (of metal halides, carbonyls and RuO₄), all four methods put the way from the gaseous precursor to the film too far uphill, by a mean 1.6 to 1.9 eV a molecule (47% to 57% of the mean size). Their spread doesn't show this error, and how it's shared among the steps is unknown.", "A random 162 steps were searched again on PET-MAD alone, about three times as hard and from another seed. In rev-vdW-DF2 its top was over 0.1 eV lower (about 14% of a typical barrier) in 24, and that much higher in 11. Only 10 of the lower ones were converged saddles that lead to the products, and those were at most 0.5 eV lower.", "As a test of the program alone, VASP made r²SCAN+rVV10 single points on the same structures for 1099 steps of smaller fragments without spin. Its barriers differed from our DFT code's by a mean 0.004 eV (0.6% of their mean size), and by at most 0.03."], "outcome": "The top is a saddle that was converged on DFT's forces, with a negative curvature along its mode. DFT relaxations from its two sides gave the structures before and after it. Those could stop at 0.05 eV/Å, so either may be a shelf and no true minimum.", "top_above_the_reactants_eV": {"rev-vdW-DF2": 1.9, "r²SCAN+rVV10": 1.96, "optB88-vdW": 1.86, "RPBE": 1.51, "range": "0.45 eV, 25% of their mean size (0.10 eV without RPBE)"}, "reaction_energy_eV": {"rev-vdW-DF2": 1.56, "r²SCAN+rVV10": 1.59, "optB88-vdW": 1.55, "RPBE": 1.14, "range": "0.45 eV, 31% of their mean size (0.04 eV without RPBE)", "signs": "agree"}, "rates": {"about": "By transition-state theory, at kT/h over the highest in free energy of the top and the two sides, with no tunnelling, diffusion or count of equivalent paths. Where two fragments meet, a constant is per site, and is to be multiplied by both coverages. The adsorbate's atoms vibrate harmonically on a rigid slab, with imaginary modes and those under 50 cm⁻¹ raised to that, which understates the entropy of what is loosely bound.", "°C": [200, 300, 400], "forward": {"rev-vdW-DF2_zero_point_change_to_the_top_eV": 0.04, "rev-vdW-DF2_prefactor_over_the_top_at_300_°C_per_s": "4.0e+13", "log10_rate_constant_per_s": {"rev-vdW-DF2": [-7.1, -3.5, -0.9], "r²SCAN+rVV10": [-7.7, -4.0, -1.3], "optB88-vdW": [-6.7, -3.1, -0.6], "RPBE": [-2.9, 0.0, 2.0], "range": [4.8, 4.0, 3.3], "range_without_RPBE": [1.0, 0.9, 0.7]}}, "backward": {"rev-vdW-DF2_zero_point_change_to_the_top_eV": 0.01, "rev-vdW-DF2_prefactor_over_the_top_at_300_°C_per_s": "2.0e+12", "log10_rate_constant_per_s": {"rev-vdW-DF2": [8.5, 9.2, 9.7], "r²SCAN+rVV10": [8.3, 9.0, 9.5], "optB88-vdW": [8.9, 9.5, 9.9], "RPBE": [8.3, 9.0, 9.5], "range": [0.6, 0.5, 0.4], "range_without_RPBE": [0.6, 0.5, 0.4]}}}, "in_rev-vdW-DF2": {"apart": {"Sc(CH3C(O)CHC(CH2)O)*": "Sc to 2 Sc and 1 Si; C to 1 Sc (×2); O to 1 Sc (×2); C to 2 Sc", "Sc*": "Sc to 4 Sc and 1 Si", "CH3C(O)CHC(CH2)O*": "C to 1 Sc; O to 1 Sc (×2)"}, "along_the_path": {"before": {"eV_against_the_top_on_the_structures_mesh": -1.85, "parting_Sc1–O14_Å": 2.04, "bonded": "Sc to 3 Sc and 1 Si; C to 1 Sc; O to 1 Sc (×2)"}, "top": {"eV_against_the_top_on_the_structures_mesh": 0.0, "parting_Sc1–O14_Å": 4.19, "bonded": "Sc to 2 Sc and 2 Si; C to 1 Sc; O to 1 Sc (×2)"}, "after": {"eV_against_the_top_on_the_structures_mesh": -0.38, "parting_Sc1–O14_Å": 6.26, "bonded": "Sc to 4 Sc and 1 Si; C to 1 Sc; O to 1 Sc (×2)"}}, "at_the_top": {"bonds_to_the_slab_Å": {"Sc1–Si(s)": [2.88, 3.02], "Sc1–Sc(s)": [2.9, 2.9], "C2–Sc(s)": [2.42], "O6–Sc(s)": [2.01], "O14–Sc(s)": [1.99]}, "own_bonds_Å": {"C2–C5": 1.4, "C5–O6": 1.32, "C5–C7": 1.46, "C7–C9": 1.38, "C9–C10": 1.51, "C9–O14": 1.31}, "bader_charge_e": -1.07, "bader_charges_e": {"Sc1": 0.41, "C2": -0.31, "C5": 0.67, "O6": -1.21, "C7": -0.1, "C9": 0.65, "C10": 0.0, "O14": -1.22}, "work_function_eV": {"clean": 2.93, "with_it": 3.39}, "d_band_centre_of_the_bonded_atoms_when_clean_eV": 1.38, "moment_of_the_cell_μB": 1.61, "largest_move_of_a_slab_atom_Å": 0.28, "wavenumbers_cm-1": "23 63 74 101 115 121 149 164 192 205 255 270 331 373 438 507 547 618 646 682 707 785 885 955 1002 1011 1015 1168 1254 1336 1348 1384 1414 1426 1453 1534 2913 2971 2999 3028 3071 3090", "structure_Å": "Sc1 0.00 0.00 2.02; C2 -2.97 -6.14 2.48; H3 -2.01 -6.66 2.47; H4 -3.79 -6.63 3.01; C5 -2.96 -4.73 2.45; O6 -1.88 -4.09 2.05; C7 -4.15 -4.01 2.89; H8 -4.85 -4.62 3.46; C9 -4.47 -2.67 2.80; C10 -5.66 -2.12 3.54; H11 -6.36 -1.64 2.83; H12 -6.20 -2.89 4.11; H13 -5.33 -1.33 4.23; O14 -3.80 -1.78 2.11; Si(s) 1.32 1.42 -0.30; Si(s) -1.06 -1.17 -0.39; Sc(s) -1.38 1.53 -0.02; Sc(s) 1.65 -1.26 0.00; Sc(s) -3.38 -6.56 0.14; Sc(s) -0.97 -3.89 0.26; Sc(s) -3.76 -1.22 0.21"}}, "doubts": ["Some of these results are doubtful; see the notes after them."], "notes_on_the_results": {"doubts": ["On a rigid slab the saddle has no imaginary mode, so its lowest one is left out of the rates."]}, "run_times": ["a search for a fragment's poses with the learned potential PET-MAD (78 atoms): 1,064 s on 16 vCPUs (Intel Xeon).", "a search for a step's saddles with the learned potential PET-MAD (78 atoms): 2,314 s on 16 vCPUs (Intel Xeon).", "rev-vdW-DF2 search for a saddle and its ends in our DFT code, with the learned potential PET-MAD choosing the steps, 2 runs (78 atoms): 1,133 to 1,225 s each on 16 vCPUs (AMD EPYC, Intel Xeon).", "rev-vdW-DF2 relaxation of a slab in our DFT code (64 atoms): 66 s on 16 vCPUs (Intel Xeon).", "rev-vdW-DF2 single point on a slab in our DFT code, with a search for lower electronic states, 3 runs (64 to 78 atoms): 44 to 457 s each on 16 vCPUs (Intel Xeon).", "r²SCAN+rVV10 single point on a slab in our DFT code, with a search for lower electronic states, 2 runs (64 to 78 atoms): 309 to 677 s each on 16 vCPUs (AMD EPYC, Intel Xeon).", "optB88-vdW single point on a slab in our DFT code, with a search for lower electronic states, 2 runs (64 to 78 atoms): 57 to 518 s each on 16 vCPUs (Intel Xeon).", "RPBE single point on a slab in our DFT code, with a search for lower electronic states, 2 runs (64 to 78 atoms): 38 to 224 s each on 16 vCPUs (AMD EPYC).", "searches for saddles and their ends with a learned potential, and not DFT (78 atoms): 23 s on one shared H100.", "rev-vdW-DF2 force constants of an adsorbate by finite differences in our DFT code, 3 runs (78 atoms): 644 to 2,231 s each on 16 vCPUs (AMD EPYC, Intel Xeon)."]}